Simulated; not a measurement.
{"formula": "HfMnGa", "space_group": "Amm2", "property": "magnetic ground state among collinear orders", "method": {"name": "r²SCAN", "program": "dft", "known_error": "On metals of V to Ni other than oxides and halides in our tests, it told rightly whether a magnet has a net moment or is an antiferromagnet in 82 of 96, made strong magnets' net moments 14% too large on average, and gave moments to 13 of 22 that have no magnetic order. Its competing phases and elements may have used any of our builds. Put on one zero, their energies agreed within 0.13 meV per atom in nine of ten, but about one magnetic run in fifty ended in another state."}, "notes": ["The moments are spins alone, and a site's is that within a sphere whose radius is about 0.4 of its atom's shortest bond.", "A label such as Hf1 counts that element's sites, in the structure's order.", "The values with spin–orbit coupling rest on a further run, with no atom moved and the spins started along c. All the others leave it out.", "Plain r²SCAN's moments in the antiferromagnetic metals that we tested were about right where the measured ones are large, but 1 to 2 μB too high where those are about 2 μB or less. Plain r²SCAN also gives moments, small or large, to many metals that have no magnetic order.", "r²SCAN's large moments on Mn made several metals' volumes over 5% too large in our tests."], "caution": "Some of these results are doubtful; see the notes after them.", "structure": {"cell": {"a": 8.374, "b": 5.242, "c": 8.88}, "sites": [["Hf", "4c", 0.1775, 0, 0], ["Hf", "4c", 0.2978, 0, 0.3392], ["Mn", "2a", 0, 0, 0.5043], ["Mn", "2b", 0.5, 0, 0.8413], ["Mn", "4d", 0, 0.2375, 0.2588], ["Ga", "4c", 0.2438, 0, 0.6773], ["Ga", "4e", 0.5, 0.2438, 0.0832]], "relaxed_in": "r²SCAN", "starting_structure": "a calculated one from the Alexandria database"}, "values": {"magnetic_order": "antiferromagnetic", "kind_of_order_is_decided_in_this_method": true, "net_moment_μB_per_formula_unit": 0.0, "site_moments_μB": {"Hf1": [0.08, -0.08], "Hf2": [0.14, -0.14], "Mn1": [2.97, -2.97], "Mn2": [3.33, -3.33], "Mn3": [2.91, -2.91]}, "with_spin_orbit": {"sizes_of_spin_moments_μB": {"Mn": {"from": 2.91, "to": 3.32}}}, "without_it_on_the_same_k_points": {"sizes_of_spin_moments_μB": {"Mn": {"from": 2.91, "to": 3.33}}}, "list_of_orders": [{"order": "the ground state's order (spins opposed in none of the Mn3–Mn3 pairs at 2.52 Å, all of the Mn1–Mn3 pairs at 2.66 Å and all of the Mn2–Mn3 pairs at 4.46 Å)", "energy_meV_per_magnetic_atom": -19.3}, {"order": "spins opposed in none of the Mn3–Mn3 pairs at 2.52 Å, all of the Mn1–Mn3 pairs at 2.66 Å and half of the Mn2–Mn3 pairs at 4.46 Å", "energy_meV_per_magnetic_atom": -5.7}, {"order": "spins opposed in none of the Mn3–Mn3 pairs at 2.52 Å, none of the Mn1–Mn3 pairs at 2.66 Å and all of the Mn2–Mn3 pairs at 4.46 Å", "energy_meV_per_magnetic_atom": -1.7}, {"order": "parallel spins on Mn1, Mn2 and Mn3 with Hf1 opposed", "energy_meV_per_magnetic_atom": 0}, {"order": "spins opposed in all of the Mn3–Mn3 pairs at 2.52 Å, half of the Mn1–Mn3 pairs at 2.66 Å and half of the Mn2–Mn3 pairs at 4.46 Å", "energy_meV_per_magnetic_atom": 11.5}]}, "ground_state": {"method": "r²SCAN", "program": "dft", "energy_above_hull_meV_per_atom": 17}, "notes_on_the_results": {"notes": ["By their coarse meshes of k-points, the list's energies can be several meV off.", "Spins are parallel out to 2.51 Å, and opposed in all of the Mn1–Mn3 pairs at 2.65 Å and in none of the Mn3–Mn3 pairs at 2.75 Å. The spins form (101) layers 1.2 to 1.8 Å apart, two up and two down.", "This is the lowest state found from 18 collinear starts. The list's distances and energies, per Mn, are from rougher runs with fewer k-points, on the structure relaxed from parallel spins. With the two compared states relaxed and with the full k-points, this state lies 36 meV per Mn below the state whose large Mn spins are parallel. The list leaves out further states, from −0.3 up."]}}